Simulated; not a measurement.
{"pair": "S–Tl", "atomic_numbers": [16, 81], "series": ["Short-range repulsion between S and another atom", "Short-range repulsion between Tl and another atom"], "about": "The energy of two neutral atoms as they're pushed together, over that of the separate atoms in the same method. It sets how an ion scatters and slows in plasma etching, sputtering and implantation. Each value is that of the lowest electronic state found with the nuclei at rest. A real collision can be too fast to stay in that state, and can eject electrons, and in a solid the neighbours change the last few eV.", "method": "All-electron calculations in PySCF, spin-unrestricted, with scalar relativity (spin-free X2C), Gaussian nuclei, density fitting and no spin–orbit coupling. The basis is Dyall's uncontracted all-electron triple-zeta one, to which we added even-tempered diffuse functions, and d and f functions in its gaps. It has no counterpoise correction. Of the functionals, r²SCAN is the main one, and only ωB97M-V has a term for dispersion.", "search": "At each distance r²SCAN searched the spins and the numbers of filled σ, π, δ and φ orbitals, in the like double-zeta basis, with real orbitals and the symmetry C2v. It moved one electron at a time, tried the neighbouring distances' configurations and orbitals, and tried opposite spins on the two atoms. The other methods ranked up to twelve of its configurations within 2 eV of its lowest, in that basis. Its own lowest few and each of theirs were then run in the triple-zeta basis, where each method gives its lowest. They all start from r²SCAN's orbitals, so they can miss a state that it puts higher or lacks, as where Hartree–Fock would part the two spins further, or slide into another of the same symmetry. No solution's stability was tested, so one may be a saddle point, and too high. For each free atom, up to eight within 2 eV were run in every method. A d-block atom was also run from every high-spin filling of its s and d orbitals, and of their hybrids. Under about 100 eV, Hartree–Fock then made a like search of its own for the pair, and gives the lower of its two results. MP2 and CCSD(T) weren't run on that search's states.", "correlated_methods": "CCSD(T) is unrestricted MP2 in the triple-zeta basis, plus the difference between CCSD(T) and MP2 in the double-zeta one, without its highest empty orbitals. For the pair it's the lowest over the configurations that are lowest in r²SCAN, ωB97M-V or MP2. A run with an amplitude over 0.6 has broken down, and isn't counted, for the pair or for an atom. CCSD(T) also needs the same Hartree–Fock determinant in both bases. So under 100 eV it isn't given where a jump in the difference between their MP2 correlation energies suggests otherwise, as at about 0.2% of points. MP2 and CCSD(T) correlate the outer 19 of the 97 electrons, and are given only at distances where a gap still lies between those and the rest. In MP2 tests of four heavy pairs that freeze shallow shells, that raised the repulsion by up to 4% at 20 to 110 eV, and by up to 16% at a few eV.", "formulas": "ZBL, Kr–C and Molière aren't calculations of this pair. They're the general screened Coulomb formulas that simulators of sputtering and implantation use, with the last two on Firsov's screening length, as in SDTrimSP's manual (Mutzke et al., report IPP 2019-02).", "numerical_checks": "A sample of 89 pairs was searched again, about twice as widely. Atoms with open d shells are the hardest to search, and there is one such atom in 39 of those pairs, and two in 14. Of the sample's 1845 distances, the second search was over 0.05 eV lower at 5 (at worst by 0.08 eV, for Mg–La at 2.2 Å, or 4% of its energy of 2.11 eV), and the first at 4 (at worst by 0.12 eV, for Br–Zr at 2 Å, or 7.1% of its energy of -1.67 eV). At 24 test geometries of 12 pairs, a much finer grid, exact integrals on the same density, and dropping fewer nearly dependent functions each moved r²SCAN's repulsion by at most 0.004 eV, and at most 0.7%.", "lab_check": "This sort of pair hasn't been checked against measurements, which we have only for pairs of noble gases. Pairs of noble gases missed our check against 26 curves of 14 pairs, which were fitted to the scattering of fast beams between 1954 and 1974, and mostly come from one review (Leonas, Sov. Phys. Usp. 15, 266 (1973)). At the middles of those curves, from 0.4 to 78 eV, r²SCAN's closest approach is off by a mean 5.4% (the mark was 5%, the signed mean is +3.7% and the worst 13%), CCSD(T)'s by 5.4% and the ZBL formula's by 9.7%. In its changes between pairs, of a mean 0.61 Å, r²SCAN is off by 21% (the mark was a third), with the right sign in 219 of the 222 over 0.1 Å.", "doubts": ["All the methods lack spin–orbit coupling, which is strong in Tl. In rough tests of six pairs with W, Pt, Pb or Bi (smeared r²SCAN without spin, in the double-zeta basis), it raised the repulsion by 8 to 48% at 2 to 5 eV, and moved it by up to 5% near 35 eV, and by at most 0.6% over 200 eV. So the last few eV are probably too low, and the free atom's spin needn't be the real one's."], "free_atoms_in_r²SCAN": {"S": {"spin": 2, "highest_filled_level_eV": -6.39}, "Tl": {"spin": 1, "highest_filled_level_eV": -2.89}}, "energies_eV": [{"distance_Å": 0.3, "r²SCAN": 7621.1, "LDA": 7603.4, "PBE0": 7617.2, "ωB97M-V": 7620.7, "Hartree–Fock": 7629.5, "ZBL": 8159.1, "Kr–C": 7555.7, "Molière": 8016.3}, {"distance_Å": 0.35, "r²SCAN": 5144.2, "LDA": 5128.5, "PBE0": 5141.2, "ωB97M-V": 5144.5, "Hartree–Fock": 5153.1, "ZBL": 5481.5, "Kr–C": 5056.6, "Molière": 5611.7}, {"distance_Å": 0.4, "r²SCAN": 3583.0, "LDA": 3569.5, "PBE0": 3580.7, "ωB97M-V": 3583.6, "Hartree–Fock": 3591.5, "ZBL": 3810.6, "Kr–C": 3494.2, "Molière": 4051.3}, {"distance_Å": 0.45, "r²SCAN": 2550.2, "LDA": 2538.8, "PBE0": 2548.3, "ωB97M-V": 2550.5, "Hartree–Fock": 2556.9, "ZBL": 2722.6, "Kr–C": 2477.8, "Molière": 2989.7}, {"distance_Å": 0.5, "r²SCAN": 1856.8, "LDA": 1846.9, "PBE0": 1855.3, "ωB97M-V": 1857.0, "Hartree–Fock": 1862.7, "MP2": 1859.2, "CCSD(T)": 1859.8, "ZBL": 1989.1, "Kr–C": 1795.0, "Molière": 2242.1}, {"distance_Å": 0.6, "r²SCAN": 1051.3, "LDA": 1043.3, "PBE0": 1050.3, "ωB97M-V": 1051.4, "Hartree–Fock": 1057.3, "MP2": 1052.9, "CCSD(T)": 1053.9, "ZBL": 1118.5, "Kr–C": 991.9, "Molière": 1304.7}, {"distance_Å": 0.7, "r²SCAN": 629.4, "LDA": 623.0, "PBE0": 628.8, "ωB97M-V": 629.6, "Hartree–Fock": 635.0, "MP2": 631.3, "CCSD(T)": 632.1, "ZBL": 662.9, "Kr–C": 577.8, "Molière": 783.5}, {"distance_Å": 0.8, "r²SCAN": 380.6, "LDA": 375.5, "PBE0": 380.1, "ωB97M-V": 380.8, "Hartree–Fock": 385.1, "MP2": 381.6, "CCSD(T)": 382.4, "ZBL": 408.4, "Kr–C": 349.9, "Molière": 480.9}, {"distance_Å": 0.9, "r²SCAN": 233.7, "LDA": 229.7, "PBE0": 233.4, "ωB97M-V": 233.9, "Hartree–Fock": 237.3, "MP2": 234.0, "CCSD(T)": 234.8, "ZBL": 259.4, "Kr–C": 218.1, "Molière": 300.0}, {"distance_Å": 1.0, "r²SCAN": 147.0, "LDA": 143.8, "PBE0": 146.9, "ωB97M-V": 147.2, "Hartree–Fock": 150.2, "MP2": 146.9, "CCSD(T)": 147.7, "ZBL": 169.0, "Kr–C": 138.8, "Molière": 189.5}, {"distance_Å": 1.1, "r²SCAN": 94.42, "LDA": 91.72, "PBE0": 94.4, "ωB97M-V": 94.63, "Hartree–Fock": 97.56, "MP2": 94.17, "CCSD(T)": 94.97, "ZBL": 112.5, "Kr–C": 89.83, "Molière": 120.9}, {"distance_Å": 1.2, "r²SCAN": 61.31, "LDA": 58.97, "PBE0": 61.35, "ωB97M-V": 61.52, "Hartree–Fock": 64.41, "MP2": 61.02, "CCSD(T)": 61.82, "ZBL": 76.31, "Kr–C": 58.84, "Molière": 77.77}, {"distance_Å": 1.3, "r²SCAN": 39.66, "LDA": 37.61, "PBE0": 39.73, "ωB97M-V": 39.87, "Hartree–Fock": 42.69, "MP2": 39.41, "CCSD(T)": 40.17, "ZBL": 52.69, "Kr–C": 38.92, "Molière": 50.38}, {"distance_Å": 1.4, "r²SCAN": 25.13, "LDA": 23.33, "PBE0": 25.23, "ωB97M-V": 25.34, "Hartree–Fock": 28.03, "MP2": 24.97, "CCSD(T)": 25.64, "ZBL": 36.96, "Kr–C": 25.94, "Molière": 32.84}, {"distance_Å": 1.5, "r²SCAN": 15.28, "LDA": 13.7, "PBE0": 15.4, "ωB97M-V": 15.48, "Hartree–Fock": 18.01, "MP2": 15.2, "CCSD(T)": 15.78, "ZBL": 26.31, "Kr–C": 17.4, "Molière": 21.51}, {"distance_Å": 1.6, "r²SCAN": 8.613, "LDA": 7.217, "PBE0": 8.744, "ωB97M-V": 8.807, "Hartree–Fock": 11.16, "MP2": 8.596, "CCSD(T)": 9.093, "ZBL": 18.98, "Kr–C": 11.73, "Molière": 14.15}, {"distance_Å": 1.8, "r²SCAN": 1.207, "LDA": 0.091, "PBE0": 1.347, "ωB97M-V": 1.389, "Hartree–Fock": 3.45, "MP2": 1.288, "CCSD(T)": 1.634, "ZBL": 10.24, "Kr–C": 5.403, "Molière": 6.197}, {"distance_Å": 2.0, "r²SCAN": -1.836, "LDA": -2.78, "PBE0": -1.697, "ωB97M-V": -1.66, "Hartree–Fock": 0.207, "MP2": -1.7, "CCSD(T)": -1.46, "ZBL": 5.741, "Kr–C": 2.521, "Molière": 2.748}, {"distance_Å": 2.2, "r²SCAN": -2.862, "LDA": -3.693, "PBE0": -2.73, "ωB97M-V": -2.694, "Hartree–Fock": -0.988, "MP2": -2.676, "CCSD(T)": -2.53, "ZBL": 3.321, "Kr–C": 1.189, "Molière": 1.23}], "closest_approach": {"about": "The turning point of a head-on collision with that energy in the centre-of-mass frame, by interpolating each method's energies.", "values": [{"energy_eV": 1, "distance_Å": {"r²SCAN": 1.809, "LDA": 1.761, "PBE0": 1.816, "ωB97M-V": 1.818, "Hartree–Fock": 1.93, "MP2": 1.813, "CCSD(T)": 1.829, "ZBL": 2.67, "Kr–C": 2.246, "Molière": 2.252}, "formulas'_errors_in_%_of_r²SCAN's_distance": {"ZBL": 47.5, "Kr–C": 24.2, "Molière": 24.5}, "of_the_methods_but_Hartree–Fock": {"spread_in_%_of_r²SCAN's_distance": 3.7, "against_ZBL": "all stop the atoms closer together"}}, {"energy_eV": 3, "distance_Å": {"r²SCAN": 1.733, "LDA": 1.696, "PBE0": 1.737, "ωB97M-V": 1.739, "Hartree–Fock": 1.819, "MP2": 1.734, "CCSD(T)": 1.747, "ZBL": 2.238, "Kr–C": 1.954, "Molière": 1.978}, "formulas'_errors_in_%_of_r²SCAN's_distance": {"ZBL": 29.2, "Kr–C": 12.8, "Molière": 14.2}, "of_the_methods_but_Hartree–Fock": {"spread_in_%_of_r²SCAN's_distance": 3.0, "against_ZBL": "all stop the atoms closer together"}}, {"energy_eV": 10, "distance_Å": {"r²SCAN": 1.576, "LDA": 1.552, "PBE0": 1.578, "ωB97M-V": 1.579, "Hartree–Fock": 1.621, "MP2": 1.575, "CCSD(T)": 1.584, "ZBL": 1.808, "Kr–C": 1.641, "Molière": 1.684}, "formulas'_errors_in_%_of_r²SCAN's_distance": {"ZBL": 14.7, "Kr–C": 4.1, "Molière": 6.9}, "of_the_methods_but_Hartree–Fock": {"spread_in_%_of_r²SCAN's_distance": 2.0, "against_ZBL": "all stop the atoms closer together"}}, {"energy_eV": 30, "distance_Å": {"r²SCAN": 1.362, "LDA": 1.348, "PBE0": 1.363, "ωB97M-V": 1.363, "Hartree–Fock": 1.384, "MP2": 1.361, "CCSD(T)": 1.366, "ZBL": 1.461, "Kr–C": 1.364, "Molière": 1.421}, "formulas'_errors_in_%_of_r²SCAN's_distance": {"ZBL": 7.3, "Kr–C": 0.1, "Molière": 4.4}, "of_the_methods_but_Hartree–Fock": {"spread_in_%_of_r²SCAN's_distance": 1.3, "against_ZBL": "all stop the atoms closer together"}}, {"energy_eV": 100, "distance_Å": {"r²SCAN": 1.087, "LDA": 1.081, "PBE0": 1.087, "ωB97M-V": 1.087, "Hartree–Fock": 1.094, "MP2": 1.086, "CCSD(T)": 1.088, "ZBL": 1.13, "Kr–C": 1.075, "Molière": 1.143}, "formulas'_errors_in_%_of_r²SCAN's_distance": {"ZBL": 4.0, "Kr–C": -1.1, "Molière": 5.1}, "of_the_methods_but_Hartree–Fock": {"spread_in_%_of_r²SCAN's_distance": 0.7, "against_ZBL": "all stop the atoms closer together"}}, {"energy_eV": 300, "distance_Å": {"r²SCAN": 0.848, "LDA": 0.845, "PBE0": 0.848, "ωB97M-V": 0.848, "Hartree–Fock": 0.851, "MP2": 0.849, "CCSD(T)": 0.849, "ZBL": 0.867, "Kr–C": 0.832, "Molière": 0.9}, "formulas'_errors_in_%_of_r²SCAN's_distance": {"ZBL": 2.2, "Kr–C": -1.9, "Molière": 6.1}, "of_the_methods_but_Hartree–Fock": {"spread_in_%_of_r²SCAN's_distance": 0.5, "against_ZBL": "all stop the atoms closer together"}}, {"energy_eV": 1000, "distance_Å": {"r²SCAN": 0.609, "LDA": 0.608, "PBE0": 0.609, "ωB97M-V": 0.609, "Hartree–Fock": 0.611, "MP2": 0.61, "CCSD(T)": 0.61, "ZBL": 0.621, "Kr–C": 0.599, "Molière": 0.652}, "formulas'_errors_in_%_of_r²SCAN's_distance": {"ZBL": 1.9, "Kr–C": -1.8, "Molière": 6.9}, "of_the_methods_but_Hartree–Fock": {"spread_in_%_of_r²SCAN's_distance": 0.3, "against_ZBL": "all stop the atoms closer together"}}, {"energy_eV": 3000, "distance_Å": {"r²SCAN": 0.4257, "LDA": 0.4251, "PBE0": 0.4256, "ωB97M-V": 0.4257, "Hartree–Fock": 0.4261, "ZBL": 0.4352, "Kr–C": 0.4218, "Molière": 0.4494}, "formulas'_errors_in_%_of_r²SCAN's_distance": {"ZBL": 2.2, "Kr–C": -0.9, "Molière": 5.6}, "of_the_methods_but_Hartree–Fock": {"spread_in_%_of_r²SCAN's_distance": 0.1, "against_ZBL": "all stop the atoms closer together"}}]}, "momentum_transfer_cross_section": {"about": "The classical scattering integral of 1 − cos θ over the impact area, at that energy in the centre-of-mass frame, by our own quadrature. A calculated curve counts only where it's positive, so the pair's attraction is left out. The nuclear stopping is the energy that the moving atom loses to one at rest, integrated over the impact area, and so is that area times half its loss in a head-on collision. It's for the elements' mean masses, and leaves out electronic stopping.", "values": [{"energy_eV": 100, "area_Å²": {"r²SCAN": 4.34, "LDA": 4.28, "PBE0": 4.34, "ωB97M-V": 4.34, "Hartree–Fock": 4.41, "MP2": 4.33, "CCSD(T)": 4.35, "ZBL": 4.68, "Kr–C": 4.21, "Molière": 4.68}, "formulas'_errors_in_%_of_r²SCAN's_area": {"ZBL": 8.0, "Kr–C": -3.0, "Molière": 8.1}, "nuclear_stopping": {"S on Tl": {"energy_in_the_laboratory_eV": 116, "eV_Å²": {"r²SCAN": 118.0, "ZBL": 127.0}}, "Tl on S": {"energy_in_the_laboratory_eV": 737, "eV_Å²": {"r²SCAN": 750.0, "ZBL": 809.0}}}}, {"energy_eV": 300, "area_Å²": {"r²SCAN": 2.7, "LDA": 2.67, "PBE0": 2.69, "ωB97M-V": 2.7, "Hartree–Fock": 2.71, "MP2": 2.7, "CCSD(T)": 2.7, "ZBL": 2.83, "Kr–C": 2.6, "Molière": 3.0}, "formulas'_errors_in_%_of_r²SCAN's_area": {"ZBL": 5.0, "Kr–C": -3.6, "Molière": 11.4}, "nuclear_stopping": {"S on Tl": {"energy_in_the_laboratory_eV": 347, "eV_Å²": {"r²SCAN": 219.0, "ZBL": 230.0}}, "Tl on S": {"energy_in_the_laboratory_eV": 2212, "eV_Å²": {"r²SCAN": 1400.0, "ZBL": 1470.0}}}}, {"energy_eV": 1000, "area_Å²": {"r²SCAN": 1.46, "LDA": 1.46, "PBE0": 1.46, "ωB97M-V": 1.46, "Hartree–Fock": 1.47, "MP2": 1.47, "CCSD(T)": 1.47, "ZBL": 1.51, "Kr–C": 1.4, "Molière": 1.66}, "formulas'_errors_in_%_of_r²SCAN's_area": {"ZBL": 2.9, "Kr–C": -4.5, "Molière": 13.2}, "nuclear_stopping": {"S on Tl": {"energy_in_the_laboratory_eV": 1157, "eV_Å²": {"r²SCAN": 397.0, "ZBL": 409.0}}, "Tl on S": {"energy_in_the_laboratory_eV": 7375, "eV_Å²": {"r²SCAN": 2530.0, "ZBL": 2600.0}}}}, {"energy_eV": 3000, "area_Å²": {"r²SCAN": 0.743, "LDA": 0.741, "PBE0": 0.743, "ωB97M-V": 0.743, "Hartree–Fock": 0.745, "ZBL": 0.774, "Kr–C": 0.724, "Molière": 0.845}, "formulas'_errors_in_%_of_r²SCAN's_area": {"ZBL": 4.1, "Kr–C": -2.6, "Molière": 13.7}, "nuclear_stopping": {"S on Tl": {"energy_in_the_laboratory_eV": 3471, "eV_Å²": {"r²SCAN": 605.0, "ZBL": 629.0}}, "Tl on S": {"energy_in_the_laboratory_eV": 22125, "eV_Å²": {"r²SCAN": 3860.0, "ZBL": 4010.0}}}}]}, "electronic_states": {"about": "In r²SCAN. The screening is the energy as a share of the bare nuclei's repulsion. The spin is the excess of electrons with one spin over those with the other, or 2S. Where S² is well over S(S + 1), the determinant mixes several spin states, and its spin needn't be the true ground state's. Other methods' spins are given where their lowest configuration's differs. A dipole is positive if the second atom's end is. The next configuration's energy is over the lowest's, and is given only where one that was run lies within 1 eV. It has to differ in its numbers of σ, π, δ or φ electrons, or of doubly filled orbitals.", "values": [{"distance_Å": 0.3, "screening": 0.123, "electrons": "35 σ, 40 π, 18 δ, 4 φ", "spin": 3, "S²": 3.75, "highest_filled_level_eV": -2.35, "dipole_D": 0.74, "spin_in_other_methods": {"LDA": 1, "PBE0": 1, "ωB97M-V": 1, "Hartree–Fock": 1}, "next_configuration_eV": 0.01, "starts_tried": 15}, {"distance_Å": 0.35, "screening": 0.0965, "electrons": "35 σ, 40 π, 18 δ, 4 φ", "spin": 3, "S²": 3.75, "highest_filled_level_eV": -2.3, "dipole_D": 1.62, "spin_in_other_methods": {"ωB97M-V": 1, "Hartree–Fock": 1}, "next_configuration_eV": 0.43, "starts_tried": 17}, {"distance_Å": 0.4, "screening": 0.0768, "electrons": "35 σ, 40 π, 18 δ, 4 φ", "spin": 3, "S²": 3.76, "highest_filled_level_eV": -2.07, "dipole_D": 2.19, "spin_in_other_methods": {"Hartree–Fock": 1}, "next_configuration_eV": 0.48, "starts_tried": 21}, {"distance_Å": 0.45, "screening": 0.0615, "electrons": "36 σ, 40 π, 17 δ, 4 φ", "spin": 1, "S²": 0.76, "highest_filled_level_eV": -2.88, "dipole_D": 4.54, "spin_in_other_methods": {"Hartree–Fock": 3}, "next_configuration_eV": 0.09, "starts_tried": 23}, {"distance_Å": 0.5, "screening": 0.0497, "electrons": "36 σ, 41 π, 16 δ, 4 φ", "spin": 1, "S²": 0.82, "highest_filled_level_eV": -2.62, "dipole_D": 1.5, "spin_in_other_methods": {"Hartree–Fock": 3}, "next_configuration_eV": 0.52, "starts_tried": 15}, {"distance_Å": 0.6, "screening": 0.0338, "electrons": "37 σ, 40 π, 16 δ, 4 φ", "spin": 1, "S²": 0.75, "highest_filled_level_eV": -2.42, "dipole_D": -1.1, "next_configuration_eV": 0.46, "starts_tried": 12}, {"distance_Å": 0.7, "screening": 0.0236, "electrons": "37 σ, 40 π, 16 δ, 4 φ", "spin": 1, "S²": 0.75, "highest_filled_level_eV": -3.57, "dipole_D": -1.29, "starts_tried": 7}, {"distance_Å": 0.8, "screening": 0.0163, "electrons": "37 σ, 40 π, 16 δ, 4 φ", "spin": 1, "S²": 0.75, "highest_filled_level_eV": -3.36, "dipole_D": 0.67, "starts_tried": 6}, {"distance_Å": 0.9, "screening": 0.0113, "electrons": "37 σ, 40 π, 16 δ, 4 φ", "spin": 1, "S²": 0.75, "highest_filled_level_eV": -3.48, "dipole_D": 0.92, "starts_tried": 6}, {"distance_Å": 1.0, "screening": 0.00788, "electrons": "37 σ, 40 π, 16 δ, 4 φ", "spin": 1, "S²": 0.76, "highest_filled_level_eV": -3.68, "dipole_D": 0.74, "starts_tried": 6}, {"distance_Å": 1.1, "screening": 0.00557, "electrons": "37 σ, 40 π, 16 δ, 4 φ", "spin": 1, "S²": 0.76, "highest_filled_level_eV": -3.87, "dipole_D": 0.54, "starts_tried": 6}, {"distance_Å": 1.2, "screening": 0.00394, "electrons": "37 σ, 40 π, 16 δ, 4 φ", "spin": 1, "S²": 0.76, "highest_filled_level_eV": -4.06, "dipole_D": 0.43, "starts_tried": 6}, {"distance_Å": 1.3, "screening": 0.00276, "electrons": "37 σ, 40 π, 16 δ, 4 φ", "spin": 1, "S²": 0.76, "highest_filled_level_eV": -4.28, "dipole_D": 0.44, "starts_tried": 6}, {"distance_Å": 1.4, "screening": 0.00189, "electrons": "37 σ, 40 π, 16 δ, 4 φ", "spin": 1, "S²": 0.76, "highest_filled_level_eV": -4.56, "dipole_D": 0.58, "starts_tried": 6}, {"distance_Å": 1.5, "screening": 0.00123, "electrons": "37 σ, 40 π, 16 δ, 4 φ", "spin": 1, "S²": 0.76, "highest_filled_level_eV": -4.87, "dipole_D": 0.82, "starts_tried": 6}, {"distance_Å": 1.6, "screening": 0.000738, "electrons": "37 σ, 40 π, 16 δ, 4 φ", "spin": 1, "S²": 0.76, "highest_filled_level_eV": -5.19, "dipole_D": 1.15, "starts_tried": 6}, {"distance_Å": 1.8, "screening": 0.000116, "electrons": "37 σ, 40 π, 16 δ, 4 φ", "spin": 1, "S²": 0.76, "highest_filled_level_eV": -5.78, "dipole_D": 1.94, "starts_tried": 6}, {"distance_Å": 2.0, "screening": -0.000197, "electrons": "37 σ, 40 π, 16 δ, 4 φ", "spin": 1, "S²": 0.76, "highest_filled_level_eV": -6.24, "dipole_D": 2.77, "starts_tried": 6}, {"distance_Å": 2.2, "screening": -0.000337, "electrons": "37 σ, 40 π, 16 δ, 4 φ", "spin": 1, "S²": 0.76, "highest_filled_level_eV": -6.03, "dipole_D": 3.56, "next_configuration_eV": 0.62, "starts_tried": 6}]}, "convergence_with_the_basis": [{"distance_Å": 0.45, "r²SCAN_eV": {"double_zeta": 2572.7, "triple_zeta": 2550.2, "quadruple_zeta": 2547.3}, "triple_over_quadruple_in_%": 0.1}, {"distance_Å": 0.9, "r²SCAN_eV": {"double_zeta": 237.3, "triple_zeta": 233.7, "quadruple_zeta": 233.1}, "triple_over_quadruple_in_%": 0.3}, {"distance_Å": 1.4, "r²SCAN_eV": {"double_zeta": 25.91, "triple_zeta": 25.13, "quadruple_zeta": 25.03}, "triple_over_quadruple_in_%": 0.4}, {"distance_Å": 1.8, "r²SCAN_eV": {"double_zeta": 1.322, "triple_zeta": 1.207, "quadruple_zeta": 1.178}, "triple_over_quadruple_in_%": 2.4}], "against_VASP": {"about": "How close VASP's PAW files can come. These are other runs than those above: r²SCAN without spin and with Fermi smearing of 0.3 eV, for the pair and its atoms, so that both codes treat spin and occupations alike. The values are free energies. VASP had its PBE-made files, a cubic box of 11 Å and the stated cutoff. Its error is against PySCF with all electrons, and includes those of its frozen cores, its overlapping spheres, its cutoff and its box, and that of PySCF's basis. The box's reached 3.5% in tests with Cs, at 3 eV. VASP's error is given as a percentage only where the all-electron repulsion is over 3 eV. A null is a run that didn't converge or finish, as VASP's may not where its spheres overlap far.", "values": [{"distance_Å": 0.9, "all_electrons_eV": 233.6, "VASP_eV": {"S and Tl at 400 eV": 117.3, "S and Tl_d at 400 eV": 190.4, "S_h and Tl_sv_GW at 900 eV": 185.7}, "error_in_%": {"S and Tl at 400 eV": -49.8, "S and Tl_d at 400 eV": -18.5, "S_h and Tl_sv_GW at 900 eV": -20.5}}, {"distance_Å": 1.0, "all_electrons_eV": 146.9, "VASP_eV": {"S and Tl at 400 eV": 91.95, "S and Tl_d at 400 eV": 133.3, "S_h and Tl_sv_GW at 900 eV": 127.6}, "error_in_%": {"S and Tl at 400 eV": -37.4, "S and Tl_d at 400 eV": -9.2, "S_h and Tl_sv_GW at 900 eV": -13.1}}, {"distance_Å": 1.1, "all_electrons_eV": 94.33, "VASP_eV": {"S and Tl at 400 eV": 71.82, "S and Tl_d at 400 eV": 93.01, "S_h and Tl_sv_GW at 900 eV": 87.63}, "error_in_%": {"S and Tl at 400 eV": -23.9, "S and Tl_d at 400 eV": -1.4, "S_h and Tl_sv_GW at 900 eV": -7.1}}, {"distance_Å": 1.2, "all_electrons_eV": 61.22, "VASP_eV": {"S and Tl at 400 eV": 55.6, "S and Tl_d at 400 eV": 63.37, "S_h and Tl_sv_GW at 900 eV": 59.33}, "error_in_%": {"S and Tl at 400 eV": -9.2, "S and Tl_d at 400 eV": 3.5, "S_h and Tl_sv_GW at 900 eV": -3.1}}, {"distance_Å": 1.3, "all_electrons_eV": 39.57, "VASP_eV": {"S and Tl at 400 eV": 42.0, "S and Tl_d at 400 eV": 41.52, "S_h and Tl_sv_GW at 900 eV": 39.18}, "error_in_%": {"S and Tl at 400 eV": 6.1, "S and Tl_d at 400 eV": 4.9, "S_h and Tl_sv_GW at 900 eV": -1.0}}, {"distance_Å": 1.4, "all_electrons_eV": 25.06, "VASP_eV": {"S and Tl at 400 eV": 30.28, "S and Tl_d at 400 eV": 26.02, "S_h and Tl_sv_GW at 900 eV": 25.0}, "error_in_%": {"S and Tl at 400 eV": 20.9, "S and Tl_d at 400 eV": 3.9, "S_h and Tl_sv_GW at 900 eV": -0.2}}, {"distance_Å": 1.5, "all_electrons_eV": 15.22, "VASP_eV": {"S and Tl at 400 eV": 20.45, "S and Tl_d at 400 eV": 15.51, "S_h and Tl_sv_GW at 900 eV": 15.19}, "error_in_%": {"S and Tl at 400 eV": 34.4, "S and Tl_d at 400 eV": 1.9, "S_h and Tl_sv_GW at 900 eV": -0.2}}, {"distance_Å": 1.6, "all_electrons_eV": 8.559, "VASP_eV": {"S and Tl at 400 eV": 12.76, "S and Tl_d at 400 eV": 8.559, "S_h and Tl_sv_GW at 900 eV": 8.521}, "error_in_%": {"S and Tl at 400 eV": 49.0, "S and Tl_d at 400 eV": 0.0, "S_h and Tl_sv_GW at 900 eV": -0.4}}, {"distance_Å": 1.8, "all_electrons_eV": 1.149, "VASP_eV": {"S and Tl at 400 eV": 3.264, "S and Tl_d at 400 eV": 1.083, "S_h and Tl_sv_GW at 900 eV": 1.126}}, {"distance_Å": 2.0, "all_electrons_eV": -1.941, "VASP_eV": {"S and Tl at 400 eV": -0.963, "S and Tl_d at 400 eV": -1.973, "S_h and Tl_sv_GW at 900 eV": -1.948}}, {"distance_Å": 2.2, "all_electrons_eV": -3.1, "VASP_eV": {"S and Tl at 400 eV": -2.667, "S and Tl_d at 400 eV": -3.115, "S_h and Tl_sv_GW at 900 eV": -3.105}}]}, "run_times": ["a free atom's levels in PySCF, in r²SCAN and then Hartree–Fock, to choose its frozen core, 2 runs (1 atoms): 3 to 9 s each on 16 vCPUs (AMD EPYC).", "all-electron runs of a free atom in PySCF: a search of its configurations in r²SCAN, and then LDA, PBE0, ωB97M-V, Hartree–Fock, MP2 and CCSD(T), 2 runs (1 atoms): 8 to 54 s each on 16 vCPUs (AMD EPYC, Intel Xeon).", "all-electron runs of the pair at each distance in PySCF: a search of its configurations in r²SCAN, and then LDA, PBE0, ωB97M-V, Hartree–Fock, MP2 and CCSD(T) (2 atoms): 2,043 s on 32 vCPUs (AMD EPYC).", "a search of the pair's configurations, in all-electron Hartree–Fock in PySCF (2 atoms): 1,155 s on 16 vCPUs (Intel Xeon).", "all-electron r²SCAN single points without spin in PySCF, of the pair and its atoms (2 atoms): 87 s on 16 vCPUs (AMD EPYC)."]}